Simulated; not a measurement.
{"step": "SiHCl3* → SiHCl2* + Cl*", "covered_by": "Cl*, 12 in the cell, or 7.6 a nm²", "face": "MnP-type RhSi(011)", "about": "Part of a network of reactions for the thermal atomic layer deposition of RhSi on itself. The slab was cut from the crystal at rev-vdW-DF2's lattice (a = 5.570, b = 3.107, c = 6.393 Å), and is 7.0 Å thick, with its lowest 50% of atoms held and Si outermost. In rev-vdW-DF2 it had the lowest surface energy of 38 endings of 9 low-index faces that aren't polar, each in its smallest cell, at chemical potentials midway between those of the film's equilibria with its two neighbouring solids. In rev-vdW-DF2's tests of this slab with Cl, CO and an adatom, a finer k-mesh than the energies' moved an energy of adsorption by up to 0.02 eV (1.2%), and more held layers by 0.05 eV (3.8%), where the percentages are of those energies' mean size. The film is taken to be this form of the crystal, though it may grow in another, or be amorphous.", "method": "Plane-wave PAW DFT in our DFT code. rev-vdW-DF2 made the structures and vibrations, from starts that learned potentials proposed, and r²SCAN+rVV10, optB88-vdW and RPBE are single points on those structures. optB88-vdW is close kin to rev-vdW-DF2, so their agreement shows little. RPBE has no dispersion, so it binds large fragments too weakly, to the slab and to each other. A star marks what is adsorbed. Energies are electronic, with no zero-point energy unless they say so. PET-MAD ran with D3 dispersion. The slab is Rh48Si48, with its lowest 48 atoms held, in a cell of 1.58 nm² by 25 Å, with a dipole correction. Its k-mesh is 2×2 shifted for structures and 2×2 shifted for energies, which are extrapolated from a Gaussian smearing of 0.2 eV. Each energy had a search for lower electronic states. rev-vdW-DF2's also tested for a magnet, and the other methods have spin only where it found one. In a bond or a structure the slab's atoms are marked (s) and the layer's (l), and z is from the slab's highest atom under the layer alone. Atoms count as bonded within 1.22 times the sum of their covalent radii plus 0.1 Å, and hollows of different stacking aren't told apart. Wavenumbers are with the slab held still, so by the reduced mass the stretch of a bond to one of its atoms is too low, by up to about half where that atom is much the lighter. The layer is held still too, so the stretch of a heavy atom's bond to one of its light atoms can be several times too low. The layer's copies are spectators, and whatever the equation names is added to them. Every structure has that same count, which stay whole on the slab but are arranged anew, and its energy is taken against the layer alone, as its own search arranged it, which needn't be the lowest way. What is added can squeeze the spectators into the rest of a small cell, which can cost more than on a wide face at this coverage. Only a metal atom that is added, bare or in a complex, may bond to spectators, and not if one of its ligands is their like. Any other bond to one counts as another species, and so as another step. Whether such a layer would form, or last at a process's temperature, isn't tested here. Each reactant and product is at its lowest found, in a cell of its own with the whole layer. But SiHCl3* was sought by landing the free molecule, so a lower form may lie behind a barrier. A path may pass through such a form, and the values still count from the given one.", "the_layer_alone_in_rev-vdW-DF2": {"copies_by_their_bonds": {"Cl to 1 Si": 8, "Cl to 2 Rh": 4}}, "search": "The learned potential PET-MAD began 18 scans and 40 guesses with the bonds half made, tried tops in 80 further arrangements of the spectators, and refined the lowest. DFT tried 2 of its lowest paths, and a lower one may exist. Moves between sites, of the spectators too, are taken to be faster than the step.", "known_errors": ["Against 15 barriers of small molecules on Ru, Rh, Ir and NiAl, derived from measurements (three are those of functionals that match molecular beams, one of them RPBE), the mean absolute error was 0.41 eV (46% of the mean size) in rev-vdW-DF2, 0.50 (55%) in r²SCAN+rVV10, 0.35 (39%) in optB88-vdW and 0.16 (18%) in RPBE. On average rev-vdW-DF2 put the 7 from the gas 0.56 eV (77%) too low, the 5 splittings on the surface 0.29 eV (31%) too low and the 3 recombinations 0.28 eV (22%) too high. In rev-vdW-DF2, 29 differences between them of over 0.2 eV (0.87 on average) were 58% off, and 86% had the right sign. So rev-vdW-DF2 missed our pass mark (0.2 eV and 25%, with differences under 50% off and 85% right in sign). RPBE met it. Trends between faces are barely tested. No measured case had a halogen, a precursor or a large ligand, or was on Mo or a silicide.", "That check is of clean faces. Among spectators only two values were checked, water's binding among O on Ru and CO's barrier to burning among O on Rh (with 0.44 of a layer, against the measured 0.5), and the mean absolute error was 0.18 eV (20% of the mean size) in rev-vdW-DF2, 0.33 (37%) in r²SCAN+rVV10, 0.18 (21%) in optB88-vdW and 0.27 (30%) in RPBE. These are too few for a pass.", "A lower arrangement may exist. A fragment that is no step's reactant has seldom had such a start.", "Of 161 random states and tops on covered faces, a search twice as long from another seed found one lower by over 0.1 eV for 29 (18%), by 1.12 eV at most, and only a higher one for 25. It found one for 1 of the 2 that had none.", "In 14 random cases with no spin in the narrower cells, VASP's r²SCAN+rVV10 gave the saddles' heights over their two ends within 0.008 eV of this program's on average (1.0% of their mean size), and 0.04 eV at worst."], "outcome": "The top is a saddle that was converged on DFT's forces, with a negative curvature along its mode. DFT relaxations from its two sides gave the structures before and after it. Those could stop at 0.05 eV/Å, so either may be a shelf and no true minimum.", "top_above_the_reactants_eV": {"covered": {"rev-vdW-DF2": 2.0, "r²SCAN+rVV10": 2.17, "optB88-vdW": 2.15, "RPBE": 3.4, "range": "1.40 eV, 58% of their mean size (0.17 eV without RPBE)"}}, "top_above_the_free_molecule_eV": {"covered": {"rev-vdW-DF2": 1.67, "r²SCAN+rVV10": 1.82, "optB88-vdW": 1.69, "RPBE": 3.58, "range": "1.91 eV, 87% of their mean size (0.15 eV without RPBE)", "signs": "agree"}}, "rates": {"about": "By transition-state theory, at kT/h over the highest in free energy of the top and the two sides, with no tunnelling, diffusion or count of equivalent paths. Where two fragments meet, a constant is per site, and is to be multiplied by both coverages. The adsorbate's atoms vibrate harmonically on a rigid slab, with imaginary modes and those under 50 cm⁻¹ raised to that, which understates the entropy of what is loosely bound. They leave out the layer's own vibrations and the entropy of its arrangements. The products apart have no energy here, so no rise to them is counted.", "°C": [200, 300, 400], "forward": {"rev-vdW-DF2_zero_point_change_to_the_top_eV": -0.03, "rev-vdW-DF2_prefactor_over_the_top_at_300_°C_per_s": "4.4e+11", "log10_rate_constant_per_s": {"rev-vdW-DF2": [-9.3, -5.6, -3.1], "r²SCAN+rVV10": [-11.1, -7.1, -4.3], "optB88-vdW": [-11.0, -7.0, -4.2], "RPBE": [-24.3, -18.0, -13.6], "range": [15.0, 12.4, 10.5], "range_without_RPBE": [1.8, 1.5, 1.2]}}, "from_the_gas": {"about": "Of an ideal gas that is trapped at every collision, and then either leaves or takes this step, on 15 sites a nm². It assumes a free way to where the path begins, which may be a ready hole in the layer, so the real chance may be orders of magnitude lower.", "collisions_per_site_and_s_at_10_Pa": [6900.0, 6300.0, 5800.0], "log10_chance_per_collision_if_the_way_in_is_free": {"rev-vdW-DF2": [-22.4, -19.1, -16.8], "r²SCAN+rVV10": [-24.0, -20.5, -17.9], "optB88-vdW": [-22.7, -19.3, -17.0], "RPBE": [-42.8, -35.9, -31.1], "range": [20.4, 16.8, 14.3], "range_without_RPBE": [1.6, 1.4, 1.1]}}}, "in_rev-vdW-DF2": {"apart": {"SiHCl3*": "it lies clear of the slab", "Cl*": "Cl to 1 Si"}, "along_the_path": {"before": {"eV_against_the_top_on_the_structures_mesh": -1.21, "parting_Cl1–Si2_Å": 2.04, "bonded": "no bond to the slab"}, "top": {"eV_against_the_top_on_the_structures_mesh": 0.0, "parting_Cl1–Si2_Å": 2.38, "bonded": "Cl to 1 Rh; Si to 1 Si"}, "after": {"eV_against_the_top_on_the_structures_mesh": -0.83, "parting_Cl1–Si2_Å": 3.68, "bonded": "Cl to 2 Rh; Si to 1 Si"}}, "at_the_top": {"bonds_to_the_slab_Å": {"Cl1–Rh(s)": [2.51], "Si2–Si(s)": [2.67]}, "own_bonds_Å": {"Cl1–Si2": 2.38, "Si2–H3": 1.48, "Si2–Cl4": 2.08, "Si2–Cl5": 2.09}, "bader_charge_e": -0.14, "bader_charges_e": {"Cl1": -0.51, "Si2": 2.35, "H3": -0.58, "Cl4": -0.7, "Cl5": -0.7}, "work_function_eV": {"the_layer_alone": 6.03, "with_it": 6.15}, "wavenumbers_cm-1": "97i 44 55 71 94 116 166 203 218 232 444 487 698 729 2203", "to_the_nearest_spectators_Å": ["Si2–Cl(l) 3.38", "Cl5–Cl(l) 3.45", "Si2–Cl(l) 3.45"], "structure_Å": "Cl1 0.00 0.00 1.54; Si2 -0.66 2.02 2.61; H3 0.57 2.80 2.84; Cl4 -0.91 0.95 4.38; Cl5 -2.33 3.28 2.69; Rh(s) -0.77 0.09 -0.84; Si(s) -0.64 2.46 -0.03; Cl(l) -3.31 0.01 1.99; Cl(l) -5.02 5.35 2.03; Cl(l) 2.34 2.66 1.05"}}, "notes": ["SiHCl3* is bound differently on the clean face (H to 1 Rh), so the two faces' values are of unlike states.", "The clean face's top is no saddle.", "The two faces' tops are bound in unlike ways, so their difference includes a change of path.", "In RPBE the reactant lies above the free molecule at this structure, so barriers and rates from that state mean little there."], "run_times": ["a search for a fragment's layers with the learned potential PET-MAD (116 atoms): 2,883 s on 16 vCPUs (AMD EPYC).", "anneals by molecular dynamics, and relaxations with a learned potential, and not DFT (108 atoms): 26 s on one shared H100.", "relaxations with a learned potential, and not DFT (108 atoms): 1 s on one shared H100.", "rev-vdW-DF2 relaxation of a slab in our DFT code, 5 runs (108 atoms): 94 to 308 s each on 16 vCPUs (AMD EPYC, Intel Xeon).", "rev-vdW-DF2 single point on a slab in our DFT code, with a search for lower electronic states, 4 runs (108 to 113 atoms): 34 to 439 s each on 16 vCPUs (AMD EPYC, Intel Xeon).", "a search for a fragment's poses with the learned potential PET-MAD (101 atoms): 666 s on 16 vCPUs (AMD EPYC).", "a search for a step's saddles with the learned potential PET-MAD, 2 runs (101 to 113 atoms): 2,792 to 4,386 s each on 16 vCPUs (AMD EPYC, Intel Xeon).", "a search for a fragment's poses among spectators with the learned potential PET-MAD (113 atoms): 303 s on 16 vCPUs (AMD EPYC).", "rev-vdW-DF2 search for a saddle and its ends in our DFT code, with the learned potential PET-MAD choosing the steps (113 atoms): 2,239 s on 16 vCPUs (Intel Xeon).", "r²SCAN+rVV10 single point on a slab in our DFT code, with a search for lower electronic states, 2 runs (108 to 113 atoms): 386 to 415 s each on 16 vCPUs (Intel Xeon).", "optB88-vdW single point on a slab in our DFT code, with a search for lower electronic states, 2 runs (108 to 113 atoms): 28 to 44 s each on 16 vCPUs (AMD EPYC).", "RPBE single point on a slab in our DFT code, with a search for lower electronic states, 2 runs (108 to 113 atoms): 33 to 38 s each on 16 vCPUs (AMD EPYC).", "rev-vdW-DF2 force constants of an adsorbate by finite differences in our DFT code (113 atoms): 548 s on 16 vCPUs (AMD EPYC)."]}